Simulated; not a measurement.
{"formula": "Pb4V2O4(Se2O5)(SeO3)4", "space_group": "Fdd2", "property": "the band gap in LAK, TASK, mTASK or HLE17, semilocal stand-ins for a hybrid", "method": {"name": "a meta-GGA made for gaps, starting from the crystal as relaxed in r²SCAN", "program": "VASP 6.6.1", "settings": {"functional": "TASK"}, "run_in": "TASK", "in_general": "Each meta-GGA is self-consistent on the ground state's structure and magnetic order, without spin–orbit coupling. Against measured gaps, our mean signed errors for s–p semiconductors and for insulators over 4.5 eV were: TASK +0.1 and −0.5 eV, mTASK +0.4 and +0.5, LAK −0.2 and −2.4, HLE17 −0.3 and −1.7, and r²SCAN −0.6 and −2.5. All were low for oxides with empty d shells, and TASK averaged −0.7 in oxides and fluorides. VASP gives the levels, and our own scripts find the band edges. Any check in GPAW calls Libxc through a wrapper of our own for LAK and HLE17, and makes some of its PAW files afresh.", "caveats": ["With Tl, Pb or Bi, TASK's gaps lay 0.9 eV over the measured ones on average in our 15 tests, partly for want of spin–orbit coupling."]}, "notes": ["With Tl, Pb or Bi, TASK's gaps lay 0.9 eV over the measured ones on average in our 15 tests, partly for want of spin–orbit coupling."], "structure": {"cell": {"a": 12.318, "b": 25.007, "c": 13.1}, "sites": [["Pb", "16b", 0.1047, 0.2106, 0], ["Pb", "16b", 0.1172, 0.1306, 0.7175], ["V", "16b", 0.11, 0.1324, 0.2564], ["Se", "16b", 0.0972, 0.0599, 0.9587], ["Se", "16b", 0.1075, 0.4495, 0.7252], ["Se", "16b", 0.1188, 0.0292, 0.5074], ["O", "8a", 0, 0, 0.4443], ["O", "16b", 0.0146, 0.4268, 0.5337], ["O", "16b", 0.0281, 0.404, 0.7908], ["O", "16b", 0.0458, 0.208, 0.5627], ["O", "16b", 0.046, 0.0582, 0.8387], ["O", "16b", 0.0598, 0.0564, 0.6112], ["O", "16b", 0.0636, 0.1671, 0.1602], ["O", "16b", 0.0692, 0.2251, 0.8038], ["O", "16b", 0.0723, 0.1563, 0.3949], ["O", "16b", 0.0737, 0.3296, 0.4644], ["O", "16b", 0.0858, 0.3698, 0.205]], "relaxed_in": "r²SCAN", "starting_structure": "a measured one from the Crystallography Open Database"}, "values": {"band_gap_in_TASK_in_eV": 2.87, "excess_of_the_least_direct_gap_over_the_band_gap_in_TASK_in_eV": 0}, "notes_on_the_results": {"notes": ["Band gap in TASK, by VASP, on the structure that r²SCAN gave: 2.87 eV, direct, at Γ.", "Band gap in r²SCAN itself, by our DFT code in the ground state: 2.55 eV, indirect, from Γ to a point near k = (0.6, 0, 0). Here k is in the reciprocal axes of the conventional cell."]}, "run_times": {"this_calculation": ["VASP, TASK ground state and band-edge search (66 atoms, 9 k-points): 2.4 h on 16 vCPUs (AMD EPYC)."]}}